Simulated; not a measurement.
{"subject": "A step of wet etching: the Sn–O bond of SnF₃–OSi(OH)₃, attacked in water by HF with H₃O⁺, with 3 further water molecules", "context": "The cluster is a free molecule that stands for one site of a silicate of Sn, with no lattice to hold it. A metal starts with at most four neighbours here, fewer than it has in many solids, and so may react far more easily than its film. Its levels include its uptake of water, which is taken to be fast, so they aren't like for like with a nonmetal's. It can take up only the case's own few waters, which it shares with any second metal, so it may still have too few. The etchant is met in acidified HF. Clusters and etchants are crossed systematically, so this needn't be a workable etch, and one step's rate isn't a film's etch rate.", "cluster_smiles": "O[Si](O)(O)[O:2][Sn:1]([F])([F])[F]", "etchant_smiles": "[FH:3].[OH3+]", "numbered_atoms": "1 is the centre, 2 leaves it, and 3 or an atom like it attacks. Protons on N, O, S and halogens are free to move, so the names are of the starting forms.", "total_charge": 1, "method": {"search": "A learned potential (OrbMol-v2), with a correction for the solvent that we fitted to DFT, searched at random for the complexes, intermediates and saddles, with protons passing directly or by way of the other molecules. It kept only paths on which the named etchant breaks the named bond, though a water may bind the centre too, and which leave the cluster's other bonds whole. So an attack by another of the molecules, on another bond or on a capping group may be faster. It also left out structures with a further bridge to a metal, which can be much lower. Most of that search ran on a quicker network that we taught to copy the potential, which then refined the lowest. A second search tried more of the waters on each metal, and other ways of sharing them and their protons, at the minima and saddles of the likelier paths, and a third did so again at those that then seemed to decide the barrier. DFT converged those that seemed clearly lower, and ωB97M-V chose among them. B3LYP-D4 binds each of a metal's ligands about 10 kJ/mol more weakly than ωB97M-V. That, and its liking for H₃O⁺, were then allowed for in choosing those forms, the paths and the side wells. All structures are closed shells, so no path by way of radicals, or of the solid's own electrons and holes, was searched.", "structures_and_vibrations": "B3LYP-D4 in PySCF, in a C-PCM continuum of water with SMD's radii (but at least 2 Å for metals), then converged the lowest candidates, followed each saddle downhill to both its ends by relaxations in short steps, and gave the vibrations, by differences of its forces. Its basis is def2-SVP on H to F, and def2-TZVP on heavier atoms without the main groups' f functions, with diffuse functions on N, chalcogens and halogens. Every structure, vibration and energy here is from DFT or beyond. ", "energies": "Final energies are single points by PySCF, in the def2-TZVPD basis with density fitting, in SMD's continuum of water at 25 °C, with SMD18's radii for Br and I and at least 2 Å for each metal. Elements past Kr have def2's scalar-relativistic core potentials, and there is no other relativity, no spin–orbit coupling and no counterpoise correction. The second continuum is C-PCM, with 1.2 times the van der Waals radii (1.32 Å for H, and at least 2.4 Å for metals) and no surface tensions. The values in a vacuum are on the same structures. There most ions with two or more negative charges don't bind their last electrons, which only the basis holds in. CCSD(T) is a composite estimate of its basis limit in a vacuum, with ωB97M-V's solvation energy added: Hartree–Fock in quadruple zeta, MP2's correlation extrapolated from triple and quadruple zeta (both by PySCF), and Psi4's DLPNO-CCSD(T) less its local MP2 in triple zeta, with its normal cut-offs, but for a tight one on pairs and looser ones on triples. The bases are jun-cc-pV(n+d)Z for H, B to F and Al to Cl, cc-pwCVnZ for the d block, and aug-cc-pwCVnZ less its highest diffuse shell for the heavier p block, with core potentials from Cu on. The d block's outer cores and the heavier p block's d shells are correlated, and other cores are frozen. On 14 small reactions of ours, the local approximation was 0.014 eV (0.6% of their mean size) from canonical CCSD(T) on average, and at most 0.04 eV (3%), and bound every complex a little too weakly.", "charges_and_bond_orders": "Charges, Wiberg's bond orders (both in intrinsic atomic orbitals) and frontier levels are ωB97M-V's in SMD. Atoms are numbered by their lines in that point's own structure, and angles are in degrees.", "free_energies": "A free energy adds to each method's energy the zero-point and thermal terms of a rigid rotor and harmonic oscillator, with Grimme's free-rotor entropy for soft modes, at 1 mol/L. Each state is the lowest arrangement that was found for it, with no symmetry number or entropy of conformers, so values are for one bond. Changes of conformer and of hydrogen bonds, the moves of protons away from an intermediate's centre or within the reactants' and products' complexes, and a metal's uptake of water are all taken to be fast.", "barriers_and_rates": "The barrier is the largest rise in free energy along the path, from the separate reactants, their complex, or any intermediate that is reached before that rise's top. B3LYP-D4, with estimated thermal terms, judges which minima off the path are so reached. But where such a minimum seemed deep enough to raise the barrier, and its way in lay within about 30 kJ/mol of that top, ωB97M-V at 25 °C settles it for all methods. Every method's barrier is along the path that is lowest by ωB97M-V, which needn't be its own lowest. Rates are Eyring's, with no tunnelling or recrossing. The continuum is that of pure water at 25 °C at every temperature, which is a rough stand-in for a hot or concentrated bath, and its own entropy is counted in the energy. Bringing molecules together costs a gas's entropy here, so a barrier from the separate reactants probably grows too fast with temperature, by roughly 15 kJ/mol in 100 K, and these rates give no reliable activation energy."}, "known_errors": "These calculations missed their check against measurements, in every method. On 31 measured rates of molecules in water, ωB97M-V's barriers are 13 kJ/mol (17%) off on average, which is over a hundredfold in rate. It orders 49 of 53 clearly different pairs of molecules' rates rightly, but its differences are about as far off as the measured ones are large. Against 19 etch rates of Si, Ge and their compounds, each taken as one site's barrier, it's 27 kJ/mol (30%) off, and orders only 16 of 21 clear pairs rightly, so it doesn't predict selectivities. Its 22 activation energies are 30 kJ/mol (51%) too low on average. No molecule tested an oxidation, fluoride's attack on Si, or any bond of Si or Ge but Si–O, and nothing tested HfO₂, ZrO₂, a low-k film or any III–V compound but AlN. For metals, ωB97M-V's barriers are 15 kJ/mol (29%) too low on average for eight exchanges on dissolved Al and Ga. Against nine etch rates of metals' oxides they are 44 (54%) too low, and order only 8 of 14 clear pairs rightly. In our own tests, three new searches in place of the one, with an earlier and less thorough way of following them up, moved 102 barriers by 4 kJ/mol (6%) on average, 13 of them by over 10, and by at most 26. Converging and vibrating the structures again in a triple-zeta basis on every atom moved 21 smaller cases' barriers by 1.2 kJ/mol (1.4%) on average, and by at most 4. The forces leave out the grid's response. Adding it, on a finer grid, moved 34 structures' free energies by 0.3 kJ/mol on average (0.4% of a typical barrier), and by at most 3.", "separate_reactants": {"about": "The zero of every level is the cluster alone at 1 mol/L, and the etchant together with its waters at 1 mol/L, each in the continuum. That leaves out the coming together of HF and H₃O⁺ from a dilute bath, whose free energy is +21 kJ/mol by ωB97M-V at 1 mol/L, from three waters round each. Its metal has taken up no more water there, so the other levels include any that it then binds.", "cluster": {"centre": "Sn6", "centre's_charge": 2.27, "centre's_neighbours": [{"atoms": "Sn6–O5", "group": "O(Si), which leaves", "length_ang": 1.927, "bond_order": 0.73, "charge": -1.01, "hydrogen_bonds_accepted": 0}, {"atoms": "Sn6–F7", "group": "F", "length_ang": 1.927, "bond_order": 0.61, "charge": -0.6, "hydrogen_bonds_accepted": 0, "angle_from_the_leaving_atom": 110}, {"atoms": "Sn6–F8", "group": "F", "length_ang": 1.931, "bond_order": 0.6, "charge": -0.6, "hydrogen_bonds_accepted": 0, "angle_from_the_leaving_atom": 113}, {"atoms": "Sn6–F9", "group": "F", "length_ang": 1.93, "bond_order": 0.6, "charge": -0.6, "hydrogen_bonds_accepted": 0, "angle_from_the_leaving_atom": 115}], "highest_filled_eV": -11.766, "lowest_empty_eV": -1.07}, "etchant_with_its_waters": {"molecules": "HF + H₃O⁺ + 3 H₂O", "highest_filled_eV": -12.274, "imaginary_modes_counted_as_real_per_cm": ["30i"]}}, "mechanism": "binding first: the metal takes a new group, beside its waters or in place of one, and the bond breaks afterwards", "lowest_path_found": [{"point": "the reactants' complex", "molecules": "SiSnH₇O₆F₃ + HF + H₃O⁺ + H₂O", "free_energy_at_25_C_kJ_per_mol": {"ωB97M-V": -84.5, "PBE0-D3(BJ)": -72.7, "r²SCAN-D4": -87.1, "LC-ωPBE-D3(BJ)": -76.2, "ωB97M-V in C-PCM": -83.4}, "energy_without_thermal_terms_by_ωB97M-V_kJ_per_mol": -171.4, "centre": "Sn6", "centre's_charge": 2.12, "centre's_neighbours": [{"atoms": "Sn6–O5", "group": "O(Si), which leaves", "length_ang": 2.027, "bond_order": 0.52, "charge": -1.03, "hydrogen_bonds_accepted": 1}, {"atoms": "Sn6–F7", "group": "F", "length_ang": 1.971, "bond_order": 0.52, "charge": -0.65, "hydrogen_bonds_accepted": 0, "angle_from_the_leaving_atom": 177}, {"atoms": "Sn6–F8", "group": "F", "length_ang": 1.976, "bond_order": 0.51, "charge": -0.65, "hydrogen_bonds_accepted": 0, "angle_from_the_leaving_atom": 92}, {"atoms": "Sn6–F9", "group": "F", "length_ang": 2.018, "bond_order": 0.43, "charge": -0.61, "hydrogen_bonds_accepted": 1, "angle_from_the_leaving_atom": 89}, {"atoms": "Sn6–O13", "group": "OH₂", "length_ang": 2.149, "bond_order": 0.38, "charge": -0.69, "hydrogen_bonds_accepted": 0, "angle_from_the_leaving_atom": 91}, {"atoms": "Sn6–O14", "group": "OH₂", "length_ang": 2.156, "bond_order": 0.38, "charge": -0.7, "hydrogen_bonds_accepted": 0, "angle_from_the_leaving_atom": 91}]}, {"point": "saddle 1", "what": "Between the two ends of its descents, Sn6–F10 forms and H21 moves from F10 to O11.", "unstable_mode_per_cm": "107i", "that_mode_mostly_changes": ["O11–H21", "F10–H21", "Sn6–F10"], "free_energy_at_25_C_kJ_per_mol": {"ωB97M-V": -53.3, "PBE0-D3(BJ)": -27.9, "r²SCAN-D4": -56.6, "LC-ωPBE-D3(BJ)": -36.1, "ωB97M-V in C-PCM": -53.5}, "energy_without_thermal_terms_by_ωB97M-V_kJ_per_mol": -132.6, "centre": "Sn6", "centre's_charge": 2.08, "centre's_neighbours": [{"atoms": "Sn6–O5", "group": "O(Si), which leaves", "length_ang": 1.989, "bond_order": 0.57, "charge": -1.03, "hydrogen_bonds_accepted": 0}, {"atoms": "Sn6–F7", "group": "F", "length_ang": 2.063, "bond_order": 0.39, "charge": -0.61, "hydrogen_bonds_accepted": 1, "angle_from_the_leaving_atom": 89}, {"atoms": "Sn6–F8", "group": "F", "length_ang": 1.964, "bond_order": 0.53, "charge": -0.64, "hydrogen_bonds_accepted": 0, "angle_from_the_leaving_atom": 172}, {"atoms": "Sn6–F9", "group": "F", "length_ang": 2.012, "bond_order": 0.46, "charge": -0.67, "hydrogen_bonds_accepted": 0, "angle_from_the_leaving_atom": 95}, {"atoms": "Sn6–F10", "group": "FH", "length_ang": 2.28, "bond_order": 0.23, "charge": -0.52, "hydrogen_bonds_accepted": 0, "angle_from_the_leaving_atom": 89}, {"atoms": "Sn6–O13", "group": "OH₂", "length_ang": 2.253, "bond_order": 0.3, "charge": -0.69, "hydrogen_bonds_accepted": 0, "angle_from_the_leaving_atom": 91}, {"atoms": "Sn6–O14", "group": "OH₂", "length_ang": 2.266, "bond_order": 0.3, "charge": -0.7, "hydrogen_bonds_accepted": 0, "angle_from_the_leaving_atom": 88}], "other_changing_bonds": [{"atoms": "F10–H21", "length_ang": 1.095, "bond_order": 0.45}, {"atoms": "O11–H21", "length_ang": 1.265, "bond_order": 0.36}]}, {"point": "intermediate 1", "what": "an intermediate with the bond whole, and a new group other than water on the metal", "molecules": "SiSnH₅O₅F₄⁻ + 2 H₃O⁺ + H₂O", "free_energy_at_25_C_kJ_per_mol": {"ωB97M-V": -102.2, "PBE0-D3(BJ)": -89.7, "r²SCAN-D4": -106.3, "LC-ωPBE-D3(BJ)": -95.8, "ωB97M-V in C-PCM": -97.7}, "energy_without_thermal_terms_by_ωB97M-V_kJ_per_mol": -188.2, "centre": "Sn6", "centre's_charge": 2.13, "centre's_neighbours": [{"atoms": "Sn6–O5", "group": "O(Si), which leaves", "length_ang": 1.99, "bond_order": 0.54, "charge": -1.04, "hydrogen_bonds_accepted": 0}, {"atoms": "Sn6–F7", "group": "F", "length_ang": 1.982, "bond_order": 0.49, "charge": -0.67, "hydrogen_bonds_accepted": 0, "angle_from_the_leaving_atom": 91}, {"atoms": "Sn6–F8", "group": "F", "length_ang": 1.983, "bond_order": 0.5, "charge": -0.66, "hydrogen_bonds_accepted": 0, "angle_from_the_leaving_atom": 175}, {"atoms": "Sn6–F9", "group": "F", "length_ang": 2.029, "bond_order": 0.42, "charge": -0.6, "hydrogen_bonds_accepted": 1, "angle_from_the_leaving_atom": 95}, {"atoms": "Sn6–F10", "group": "F", "length_ang": 2.029, "bond_order": 0.42, "charge": -0.62, "hydrogen_bonds_accepted": 1, "angle_from_the_leaving_atom": 92}, {"atoms": "Sn6–O14", "group": "OH₂", "length_ang": 2.151, "bond_order": 0.37, "charge": -0.7, "hydrogen_bonds_accepted": 0, "angle_from_the_leaving_atom": 87}]}, {"point": "saddle 2", "what": "Between the two ends of its descents, H18 moves from O12 to O5.", "unstable_mode_per_cm": "545i", "that_mode_mostly_changes": ["O12–H18", "O5–H18"], "free_energy_at_25_C_kJ_per_mol": {"ωB97M-V": -101.5, "PBE0-D3(BJ)": -90.1, "r²SCAN-D4": -108.8, "LC-ωPBE-D3(BJ)": -94.7, "ωB97M-V in C-PCM": -94.7}, "energy_without_thermal_terms_by_ωB97M-V_kJ_per_mol": -179.7, "note": "By ωB97M-V, with the thermal terms, it lies under a neighbouring minimum, and so is no barrier from that side.", "centre": "Sn6", "centre's_charge": 2.14, "centre's_neighbours": [{"atoms": "Sn6–O5", "group": "OH(Si), which leaves", "length_ang": 2.109, "bond_order": 0.41, "charge": -0.93, "hydrogen_bonds_accepted": 0}, {"atoms": "Sn6–F7", "group": "F", "length_ang": 1.971, "bond_order": 0.51, "charge": -0.65, "hydrogen_bonds_accepted": 0, "angle_from_the_leaving_atom": 90}, {"atoms": "Sn6–F8", "group": "F", "length_ang": 1.969, "bond_order": 0.53, "charge": -0.65, "hydrogen_bonds_accepted": 0, "angle_from_the_leaving_atom": 175}, {"atoms": "Sn6–F9", "group": "F", "length_ang": 2.011, "bond_order": 0.44, "charge": -0.61, "hydrogen_bonds_accepted": 1, "angle_from_the_leaving_atom": 87}, {"atoms": "Sn6–F10", "group": "F", "length_ang": 1.99, "bond_order": 0.48, "charge": -0.63, "hydrogen_bonds_accepted": 1, "angle_from_the_leaving_atom": 89}, {"atoms": "Sn6–O13", "group": "OH₂", "length_ang": 2.175, "bond_order": 0.36, "charge": -0.69, "hydrogen_bonds_accepted": 0, "angle_from_the_leaving_atom": 88}], "other_changing_bonds": [{"atoms": "O5–H18", "length_ang": 1.187, "bond_order": 0.43}, {"atoms": "O12–H18", "length_ang": 1.229, "bond_order": 0.39}]}, {"point": "intermediate 2", "what": "an intermediate with the bond whole, and a new group other than water on the metal", "molecules": "SiSnH₆O₅F₄ + H₃O⁺ + 2 H₂O", "free_energy_at_25_C_kJ_per_mol": {"ωB97M-V": -97.5, "PBE0-D3(BJ)": -84.6, "r²SCAN-D4": -102.0, "LC-ωPBE-D3(BJ)": -89.1, "ωB97M-V in C-PCM": -86.4}, "energy_without_thermal_terms_by_ωB97M-V_kJ_per_mol": -185.0, "centre": "Sn6", "centre's_charge": 2.15, "centre's_neighbours": [{"atoms": "Sn6–O5", "group": "OH(Si), which leaves", "length_ang": 2.167, "bond_order": 0.35, "charge": -0.86, "hydrogen_bonds_accepted": 0}, {"atoms": "Sn6–F7", "group": "F", "length_ang": 1.968, "bond_order": 0.53, "charge": -0.65, "hydrogen_bonds_accepted": 0, "angle_from_the_leaving_atom": 179}, {"atoms": "Sn6–F8", "group": "F", "length_ang": 2.004, "bond_order": 0.45, "charge": -0.61, "hydrogen_bonds_accepted": 1, "angle_from_the_leaving_atom": 87}, {"atoms": "Sn6–F9", "group": "F", "length_ang": 1.993, "bond_order": 0.48, "charge": -0.62, "hydrogen_bonds_accepted": 1, "angle_from_the_leaving_atom": 87}, {"atoms": "Sn6–F10", "group": "F", "length_ang": 1.968, "bond_order": 0.52, "charge": -0.65, "hydrogen_bonds_accepted": 0, "angle_from_the_leaving_atom": 87}, {"atoms": "Sn6–O13", "group": "OH₂", "length_ang": 2.125, "bond_order": 0.4, "charge": -0.7, "hydrogen_bonds_accepted": 0, "angle_from_the_leaving_atom": 90}]}, {"point": "saddle 3", "what": "Between the two ends of its descents, Sn6–O5 breaks.", "unstable_mode_per_cm": "66i", "that_mode_mostly_changes": ["O5–Sn6"], "free_energy_at_25_C_kJ_per_mol": {"ωB97M-V": -73.5, "PBE0-D3(BJ)": -49.1, "r²SCAN-D4": -74.9, "LC-ωPBE-D3(BJ)": -56.9, "ωB97M-V in C-PCM": -69.4}, "energy_without_thermal_terms_by_ωB97M-V_kJ_per_mol": -152.0, "centre": "Sn6", "centre's_charge": 2.13, "centre's_neighbours": [{"atoms": "Sn6–O5", "group": "OH(Si), which leaves", "length_ang": 2.821, "bond_order": 0.1, "charge": -0.88, "hydrogen_bonds_accepted": 0}, {"atoms": "Sn6–F7", "group": "F", "length_ang": 1.986, "bond_order": 0.49, "charge": -0.62, "hydrogen_bonds_accepted": 1, "angle_from_the_leaving_atom": 66}, {"atoms": "Sn6–F8", "group": "F", "length_ang": 1.958, "bond_order": 0.54, "charge": -0.63, "hydrogen_bonds_accepted": 0, "angle_from_the_leaving_atom": 82}, {"atoms": "Sn6–F9", "group": "F", "length_ang": 1.993, "bond_order": 0.47, "charge": -0.6, "hydrogen_bonds_accepted": 1, "angle_from_the_leaving_atom": 99}, {"atoms": "Sn6–F10", "group": "F", "length_ang": 1.996, "bond_order": 0.48, "charge": -0.61, "hydrogen_bonds_accepted": 1, "angle_from_the_leaving_atom": 64}, {"atoms": "Sn6–O13", "group": "OH₂", "length_ang": 2.201, "bond_order": 0.34, "charge": -0.69, "hydrogen_bonds_accepted": 0, "angle_from_the_leaving_atom": 143}, {"atoms": "Sn6–O14", "group": "OH₂", "length_ang": 2.2, "bond_order": 0.34, "charge": -0.69, "hydrogen_bonds_accepted": 0, "angle_from_the_leaving_atom": 141}], "other_imaginary_modes_counted_as_real_per_cm": ["5i"]}, {"point": "the products' complex", "molecules": "SnH₄O₂F₄ + SiH₄O₄ + H₃O⁺ + H₂O", "free_energy_at_25_C_kJ_per_mol": {"ωB97M-V": -110.3, "PBE0-D3(BJ)": -96.2, "r²SCAN-D4": -112.3, "LC-ωPBE-D3(BJ)": -101.3, "ωB97M-V in C-PCM": -101.3}, "energy_without_thermal_terms_by_ωB97M-V_kJ_per_mol": -192.7, "centre": "Sn6", "centre's_charge": 2.15, "centre's_neighbours": [{"atoms": "Sn6–O5", "group": "OH(Si), which leaves", "length_ang": 4.119, "bond_order": 0, "charge": -0.87, "hydrogen_bonds_accepted": 1}, {"atoms": "Sn6–F7", "group": "F", "length_ang": 1.968, "bond_order": 0.52, "charge": -0.65, "hydrogen_bonds_accepted": 0}, {"atoms": "Sn6–F8", "group": "F", "length_ang": 2.01, "bond_order": 0.44, "charge": -0.61, "hydrogen_bonds_accepted": 1}, {"atoms": "Sn6–F9", "group": "F", "length_ang": 1.992, "bond_order": 0.47, "charge": -0.62, "hydrogen_bonds_accepted": 1}, {"atoms": "Sn6–F10", "group": "F", "length_ang": 1.971, "bond_order": 0.52, "charge": -0.65, "hydrogen_bonds_accepted": 0}, {"atoms": "Sn6–O11", "group": "OH₂", "length_ang": 2.172, "bond_order": 0.36, "charge": -0.68, "hydrogen_bonds_accepted": 0}, {"atoms": "Sn6–O13", "group": "OH₂", "length_ang": 2.106, "bond_order": 0.43, "charge": -0.71, "hydrogen_bonds_accepted": 0}]}], "barrier": {"at_25_C_kJ_per_mol": {"ωB97M-V": 31.2, "PBE0-D3(BJ)": 44.8, "r²SCAN-D4": 31.3, "LC-ωPBE-D3(BJ)": 40.0, "ωB97M-V in C-PCM": 30.0}, "range_over_the_methods_kJ_per_mol": 14.8, "that_range_as_percent_of_ωB97M-V's_barrier": 47, "by_ωB97M-V_it_runs": "from the reactants' complex to saddle 1", "its_parts_by_ωB97M-V_kJ_per_mol": {"energy_in_a_vacuum": 51.5, "the_continuum": -12.7, "zero_point_energy": -7.8, "thermal_enthalpy": 0.7, "minus_T_times_entropy": -0.5}, "the_same_rise_by_the_structures'_B3LYP-D4_kJ_per_mol": 50.3}, "rates": [{"celsius": 25, "barrier_by_ωB97M-V_kJ_per_mol": 31.2, "log10_of_the_rate_per_second_with_1_mol_per_L_of_etchant_with_its_parts_together": {"ωB97M-V": 7.3, "PBE0-D3(BJ)": 4.9, "r²SCAN-D4": 7.3, "LC-ωPBE-D3(BJ)": 5.8, "ωB97M-V in C-PCM": 7.5}}, {"celsius": 80, "barrier_by_ωB97M-V_kJ_per_mol": 31.1, "log10_of_the_rate_per_second_with_1_mol_per_L_of_etchant_with_its_parts_together": {"ωB97M-V": 8.3, "PBE0-D3(BJ)": 6.3, "r²SCAN-D4": 8.4, "LC-ωPBE-D3(BJ)": 7.0, "ωB97M-V in C-PCM": 8.5}}], "another_path": {"mechanism": "binding first: the metal takes a new group, beside its waters or in place of one, and the bond breaks afterwards", "points": ["the reactants' complex", {"point": "saddle 4", "what": "Between the two ends of its descents, Sn6–F10 forms, H18 moves from F10 to O12 and H20 moves from O11 to O5.", "unstable_mode_per_cm": "149i", "that_mode_mostly_changes": ["O12–H18", "O5–H20", "F10–H18", "Sn6–F10", "O11–H20"], "free_energy_at_25_C_kJ_per_mol": {"ωB97M-V": -44.5, "PBE0-D3(BJ)": -20.7, "r²SCAN-D4": -51.2, "LC-ωPBE-D3(BJ)": -29.4, "ωB97M-V in C-PCM": -43.4}, "energy_without_thermal_terms_by_ωB97M-V_kJ_per_mol": -116.8, "centre": "Sn6", "centre's_charge": 2.1, "centre's_neighbours": [{"atoms": "Sn6–O5", "group": "O(Si), which leaves", "length_ang": 2.116, "bond_order": 0.42, "charge": -0.96, "hydrogen_bonds_accepted": 1}, {"atoms": "Sn6–F7", "group": "F", "length_ang": 1.96, "bond_order": 0.53, "charge": -0.64, "hydrogen_bonds_accepted": 0, "angle_from_the_leaving_atom": 90}, {"atoms": "Sn6–F8", "group": "F", "length_ang": 2.009, "bond_order": 0.47, "charge": -0.67, "hydrogen_bonds_accepted": 0, "angle_from_the_leaving_atom": 147}, {"atoms": "Sn6–F9", "group": "F", "length_ang": 1.979, "bond_order": 0.49, "charge": -0.63, "hydrogen_bonds_accepted": 1, "angle_from_the_leaving_atom": 88}, {"atoms": "Sn6–F10", "group": "FH", "length_ang": 2.258, "bond_order": 0.24, "charge": -0.53, "hydrogen_bonds_accepted": 0, "angle_from_the_leaving_atom": 74}, {"atoms": "Sn6–O13", "group": "OH₂", "length_ang": 2.257, "bond_order": 0.31, "charge": -0.71, "hydrogen_bonds_accepted": 0, "angle_from_the_leaving_atom": 74}, {"atoms": "Sn6–O14", "group": "OH₂", "length_ang": 2.26, "bond_order": 0.31, "charge": -0.69, "hydrogen_bonds_accepted": 0, "angle_from_the_leaving_atom": 141}], "other_changing_bonds": [{"atoms": "O5–H20", "length_ang": 1.313, "bond_order": 0.32}, {"atoms": "F10–H18", "length_ang": 1.118, "bond_order": 0.42}, {"atoms": "O11–H20", "length_ang": 1.121, "bond_order": 0.51}, {"atoms": "O12–H18", "length_ang": 1.235, "bond_order": 0.39}]}, "intermediate 2", "saddle 3", "the products' complex"], "barrier_at_25_C_kJ_per_mol": {"ωB97M-V": 40.0, "PBE0-D3(BJ)": 52.0, "r²SCAN-D4": 35.9, "LC-ωPBE-D3(BJ)": 46.7, "ωB97M-V in C-PCM": 40.0}}, "net_reaction": {"about": "That bond's reaction with the neutral reagent, between separate molecules in the continuum with no explicit water, each at 1 mol/L but for water, which is pure. Against eight measured equilibria, ωB97M-V's net reactions are 28 kJ/mol (109%) too favourable for the four in which HF replaces a borate's OH, and 6 (47%) off on average for the rest. Against the NBS tables (Wagman et al., J. Phys. Chem. Ref. Data 11, Suppl. 2, 1982), ωB97M-V in SMD hydrates a lone HF 14 kJ/mol (43%) too weakly, and a water 4 kJ/mol (16%) too strongly, which by itself makes the side with HF too high.", "smiles": "F + O[Si](O)(O)[O][Sn]([F])([F])[F] >> O[Si](O)(O)O + [F][Sn]([F])([F])[F]", "free_energy_at_25_C_kJ_per_mol": {"ωB97M-V": -12.9, "PBE0-D3(BJ)": -12.0, "r²SCAN-D4": -16.4, "LC-ωPBE-D3(BJ)": -12.3, "CCSD(T)": -9.1, "ωB97M-V in C-PCM": -2.1}, "energy_without_thermal_terms_by_ωB97M-V_kJ_per_mol": -1.9}, "other_saddles_or_held_points": {"about": "These are the structures' own B3LYP-D4 energies, with no thermal terms, above the reactants' complex. None is on the paths above.", "list": [{"between": ["the products' complex", "intermediate 1"], "is_a_saddle": true, "energy_kJ_per_mol": 57.6, "changing_bonds_ang": ["O–Sn 3.45", "O–H 1.02", "O–H 1.55"]}, {"between": ["the reactants' complex", "the products' complex"], "is_a_saddle": true, "energy_kJ_per_mol": 75.0, "changing_bonds_ang": ["O–Sn 2.18", "Sn–F 2.61"]}, {"between": ["the reactants' complex", "an intermediate with the bond whole, and a new group other than water on the metal"], "is_a_saddle": true, "energy_kJ_per_mol": 78.9, "changing_bonds_ang": ["Sn–F 2.76"]}, {"between": ["intermediate 2", "an intermediate with the bond whole, and a new group other than water on the metal"], "is_a_saddle": true, "energy_kJ_per_mol": 83.8, "changing_bonds_ang": ["O–H 1.27", "Sn–F 2.24", "F–H 1.12"]}]}, "starts_in_the_search": 10592, "series": ["MF₃–OSi(OH)₃, in which what changes is the element M", "SnF₃–OSi(OH)₃ with each etchant"], "structures_ang": {"the separate cluster": ["O 0.607 0.539 -1.526", "Si -0.114 1.095 -0.174", "O 0.739 2.201 0.667", "O -1.532 1.784 -0.575", "O -0.322 -0.248 0.753", "Sn -0.023 -2.138 0.524", "F -0.833 -3.117 1.972", "F 1.844 -2.628 0.525", "F -0.765 -2.884 -1.095", "H 0.845 1.141 -2.247", "H 1.567 1.939 1.098", "H -2.012 2.315 0.078"], "the reactants' complex": ["O -3.052 -0.755 -0.468", "Si -1.548 -1.132 0.019", "O -0.849 -1.920 -1.250", "O -1.536 -2.035 1.395", "O -0.600 0.137 0.324", "Sn 0.870 0.645 1.623", "F 2.364 1.071 2.836", "F -0.383 1.663 2.763", "F 2.184 -0.355 0.463", "F 1.133 0.936 -3.282", "O -0.253 2.036 -1.622", "O 1.562 -1.202 -1.867", "O 1.348 2.394 0.471", "O 0.550 -1.170 2.741", "H -3.695 -0.396 0.163", "H -1.318 -2.601 -1.757", "H -2.015 -2.876 1.467", "H 0.528 1.430 -2.635", "H -0.647 1.335 -1.048", "H 1.888 -0.867 -0.972", "H -0.974 2.611 -1.928", "H 1.466 -0.403 -2.465", "H 0.622 -1.556 -1.703", "H 1.339 3.241 0.951", "H 0.795 2.505 -0.354", "H 0.486 -1.073 3.709", "H -0.265 -1.661 2.428"], "saddle 1": ["O -1.020 -0.601 -3.496", "Si -0.491 0.037 -2.093", "O -1.096 1.547 -1.846", "O 1.159 0.028 -2.202", "O -0.861 -0.824 -0.792", "Sn -1.119 -0.531 1.158", "F 0.783 -1.261 1.485", "F -1.193 -0.054 3.062", "F -3.080 -0.977 1.154", "F 0.297 1.250 1.020", "O 2.625 1.450 1.349", "O 2.564 -0.831 -0.220", "O -1.278 -2.748 1.526", "O -2.179 1.408 0.652", "H -1.966 -0.571 -3.706", "H -1.895 1.714 -0.246", "H 1.618 0.367 -2.987", "H 2.928 2.347 1.118", "H 2.883 1.300 2.277", "H 2.979 -0.027 0.171", "H 1.375 1.330 1.197", "H 1.851 -1.096 0.466", "H 2.059 -0.511 -1.051", "H -2.132 -3.028 1.898", "H -0.579 -3.141 2.076", "H -3.129 1.207 0.578", "H -1.102 2.217 -2.546"], "intermediate 1": ["O -1.486 1.458 -0.841", "Si -0.081 1.755 -0.022", "O -0.498 2.747 1.203", "O 1.013 2.518 -1.011", "O 0.551 0.371 0.418", "Sn 1.314 -1.460 0.250", "F 2.751 -1.032 1.545", "F 1.937 -3.341 0.191", "F 2.526 -1.014 -1.315", "F -0.124 -2.004 -1.074", "O 2.967 1.317 -2.108", "O -2.487 -1.211 1.846", "O -2.412 -0.957 -0.737", "O 0.039 -2.035 1.884", "H -2.065 2.186 -1.115", "H 0.191 3.121 1.774", "H 0.857 3.432 -1.300", "H -3.117 -1.830 2.252", "H -0.915 -1.721 1.887", "H 2.186 1.858 -1.702", "H 2.895 1.359 -3.080", "H 2.824 0.347 -1.821", "H -2.620 -0.361 2.300", "H -2.561 -1.080 0.261", "H -1.559 -1.460 -0.940", "H 0.032 -2.984 2.102", "H -2.157 0.021 -0.845"], "saddle 2": ["O 3.259 0.631 0.718", "Si 2.057 0.541 -0.362", "O 2.310 1.760 -1.399", "O 1.949 -0.914 -1.129", "O 0.581 0.655 0.380", "Sn -0.006 0.183 2.350", "F 0.568 1.974 2.941", "F -0.697 -0.282 4.134", "F -0.746 -1.538 1.619", "F 1.783 -0.640 2.640", "O -0.235 -2.301 -0.775", "O -1.411 1.174 -0.875", "O -1.970 0.979 1.865", "O -1.956 -1.032 -2.255", "H 3.113 0.145 1.553", "H 1.849 1.785 -2.252", "H 2.672 -1.249 -1.683", "H -0.353 0.929 -0.301", "H -0.472 -2.056 0.173", "H 0.646 -1.841 -0.966", "H -0.930 -1.865 -1.378", "H -1.360 1.983 -1.412", "H -1.667 0.411 -1.471", "H -2.124 1.179 0.912", "H -2.245 1.767 2.369", "H -2.874 -1.348 -2.193", "H -1.740 -1.033 -3.203"], "intermediate 2": ["O -1.837 0.535 1.661", "Si -0.272 0.409 2.131", "O 0.351 1.759 2.754", "O -0.182 -0.850 3.142", "O 0.525 0.073 0.691", "Sn 1.612 1.296 -0.729", "F 2.575 2.420 -2.028", "F -0.125 2.212 -1.126", "F 1.921 2.565 0.777", "F 3.194 0.200 -0.314", "O 0.293 -2.392 0.056", "O -2.275 0.797 -0.918", "O 1.074 -0.050 -2.282", "O -1.191 -1.294 -1.935", "H -2.552 0.655 2.307", "H 0.960 2.283 2.187", "H 0.619 -0.996 3.670", "H 0.488 -0.923 0.415", "H -0.016 -2.938 0.799", "H -1.957 -0.086 -1.331", "H 1.113 -2.812 -0.256", "H -2.255 0.671 0.082", "H -1.532 1.444 -1.102", "H 1.755 -0.700 -2.532", "H 0.187 -0.541 -2.226", "H -1.608 -1.814 -2.642", "H -0.864 -1.924 -1.250"], "saddle 3": ["O -1.933 1.452 1.431", "Si -0.502 2.266 1.338", "O 0.446 2.076 2.645", "O -0.892 3.837 1.175", "O 0.285 1.621 0.053", "Sn 1.311 -0.998 -0.162", "F 0.988 -0.416 1.709", "F 3.018 -0.042 -0.249", "F -0.403 -2.009 -0.071", "F 0.651 -0.162 -1.849", "O -2.541 -0.501 -0.179", "O -1.931 0.454 -2.420", "O 2.299 -2.608 0.967", "O 1.985 -2.438 -1.682", "H -2.602 1.705 2.087", "H 0.874 1.199 2.685", "H -0.202 4.516 1.237", "H -0.976 0.225 -2.408", "H -1.810 -1.168 -0.057", "H -2.356 0.245 0.480", "H -0.036 1.792 -0.846", "H -2.309 -0.009 -3.185", "H -2.376 -0.101 -1.136", "H 2.082 -3.529 0.733", "H 2.177 -2.530 1.931", "H 2.906 -2.756 -1.633", "H 1.847 -2.122 -2.594"], "the products' complex": ["O -2.439 -0.045 1.366", "Si -1.286 -0.829 2.251", "O -0.133 0.147 2.828", "O -2.084 -1.561 3.461", "O -0.558 -1.861 1.194", "Sn 2.045 0.688 -0.729", "F 2.101 0.887 -2.686", "F 0.441 1.898 -0.679", "F 1.964 0.619 1.261", "F 3.703 -0.378 -0.696", "O 3.211 2.503 -0.481", "O -1.915 0.949 -0.989", "O 0.861 -1.046 -0.899", "O -1.174 -0.949 -2.608", "H -3.110 0.489 1.822", "H 0.644 0.375 2.267", "H -1.594 -1.961 4.195", "H -1.056 -2.625 0.860", "H 4.029 2.420 0.044", "H -1.752 0.190 -1.644", "H 3.449 2.983 -1.297", "H -2.170 0.547 -0.093", "H -1.018 1.386 -0.861", "H 0.387 -1.360 -0.072", "H 0.165 -1.039 -1.621", "H -1.016 -0.662 -3.524", "H -1.697 -1.766 -2.669"], "saddle 4": ["O 3.087 -0.697 -0.150", "Si 2.178 0.640 0.169", "O 2.211 1.731 -1.040", "O 2.698 1.473 1.466", "O 0.689 0.003 0.420", "Sn -0.580 -0.932 -0.992", "F -1.725 -1.560 0.469", "F -0.945 -2.554 -2.120", "F 0.466 -0.035 -2.412", "F -1.454 1.115 -0.616", "O -0.293 0.298 2.627", "O -2.375 1.677 1.475", "O 1.053 -2.428 -0.553", "O -2.460 -0.534 -2.182", "H 3.973 -0.625 -0.536", "H 1.730 1.463 -1.842", "H 2.914 1.005 2.287", "H -1.906 1.392 0.370", "H -0.524 -0.564 3.020", "H 0.165 0.134 1.617", "H -1.139 0.783 2.462", "H -3.292 1.355 1.559", "H -2.402 2.643 1.610", "H 1.123 -3.102 -1.250", "H 1.947 -2.017 -0.441", "H -2.641 0.392 -2.417", "H -2.498 -1.057 -3.001"]}, "run_times": ["search by a learned potential (OrbMol-v2) plus a model of solvation (27 atoms): 810 s on 32 vCPUs (Intel Xeon).", "convergence of saddles, with the descents to their ends, by B3LYP-D4 in C-PCM water, in PySCF, 16 runs (27 atoms): 405 to 1,718 s each on 16 vCPUs (AMD EPYC, Intel Xeon).", "relaxation of the lowest candidates by B3LYP-D4 in C-PCM water, in PySCF, 6 runs (27 atoms): 116 to 734 s each on 16 vCPUs (AMD EPYC, Intel Xeon).", "search by a learned potential (OrbMol-v2) plus a model of solvation, 5 runs (12 to 27 atoms): 112 to 1,680 s each on 16 vCPUs (AMD EPYC, Intel Xeon).", "vibrations by B3LYP-D4 in C-PCM water, in PySCF, 12 runs (27 atoms): 621 to 964 s each on 32 vCPUs (AMD EPYC, Intel Xeon).", "def2-TZVPD single points in PySCF, in four functionals in SMD water, and in ωB97M-V also in C-PCM and a vacuum, 19 runs (27 atoms): 547 to 1,308 s each on 8 vCPUs (AMD EPYC, Intel Xeon).", "relaxation of the lowest candidates by B3LYP-D4 in C-PCM water, in PySCF (12 atoms): 286 s on 8 vCPUs (Intel Xeon).", "vibrations by B3LYP-D4 in C-PCM water, in PySCF (12 atoms): 131 s on 16 vCPUs (AMD EPYC).", "relaxation of the lowest candidates by B3LYP-D4 in C-PCM water, in PySCF, 8 runs (2 to 15 atoms): 12 to 165 s each on 4 vCPUs (AMD EPYC, Intel Xeon).", "vibrations by B3LYP-D4 in C-PCM water, in PySCF, 4 runs (2 to 15 atoms): 7 to 311 s each on 4 vCPUs (AMD EPYC, Intel Xeon).", "search by a learned potential (OrbMol-v2) plus a model of solvation, 3 runs (2 to 9 atoms): 11 to 208 s each on 4 vCPUs (AMD EPYC).", "def2-TZVPD single points in PySCF, in four functionals in SMD water, and in ωB97M-V also in C-PCM and a vacuum, 5 runs (2 to 15 atoms): 11 to 250 s each on 4 vCPUs (AMD EPYC, Intel Xeon)."]}